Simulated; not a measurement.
{"formula": "NbV2Ir", "space_group": "Ama2", "property": "plasma frequency and Fermi velocity", "method": {"name": "r²SCAN", "program": "The DFT code and BoltzTraP2 26.3.1", "known_error": "In our tests on 28 metals, its plasma frequencies missed the measured ones by 13% in the median and were mostly too high, most of all in the magnets Fe and FeSn, at 1.7 and 2.6 times the measured."}, "notes": ["BoltzTraP2 interpolated the bands from 686 irreducible k-points. The sums over the Fermi surface are at 300 K, without spin–orbit coupling. The plasma frequency is Drude's, unscreened. All electrons are taken to have one mean free path λ, which isn't calculated. Correlations that make electrons heavier are left out."], "structure": {"cell": {"a": 4.892, "b": 6.943, "c": 6.935}, "sites": [["Nb", "4b", 0.25, 0.1283, 0], ["V", "4a", 0, 0, 0.3775], ["V", "4b", 0.25, 0.3774, 0.2477], ["Ir", "4b", 0.25, 0.2449, 0.624]], "relaxed_in": "r²SCAN", "starting_structure": "a calculated one from the Open Quantum Materials Database"}, "values": {"plasma_frequency_eV": 3.89, "rms_fermi_velocity_1e5_m_per_s": 4.14, "resistivity_times_mean_free_path_1e-16_ohm_m2": 14.0, "lowest_plasma_frequency_eV": 3.83, "highest_plasma_frequency_eV": 3.93, "resistivity_times_mean_free_path_along_best_axis_1e-16_ohm_m2": 13.8, "resistivity_times_mean_free_path_along_worst_axis_1e-16_ohm_m2": 14.2}, "ground_state": {"method": "r²SCAN", "program": "dft", "energy_above_hull_meV_per_atom": 55, "magnetic_order": "none"}, "notes_on_the_results": {"notes": ["The plasma frequency is 3.93 eV along c, 3.92 along b and 3.83 along a, with a root mean square of 3.89. On their own k-mesh, these sums have 0.50 states per eV and atom at the Fermi level.", "The resistivity times λ is 13.8 × 10⁻¹⁶ Ω m² along c, 13.9 along b and 14.2 along a, with a harmonic mean of 14.0."]}, "run_times": {"this_property": ["r²SCAN single point with band energies (8 atoms, 360 k-points, bands at 111 k-points): 27 s on 4 vCPUs (AMD EPYC).", "r²SCAN single point with band energies, 4 runs (8 atoms, 360 k-points): from 14 s (bands at 320 k-points) to 25 s (bands at 686 k-points) on 16 vCPUs (AMD EPYC), summing to 72 s.", "BoltzTraP2, band interpolation and Boltzmann transport, 3 runs (8 atoms): from 4 s (9 bands, 111 irreducible k-points) to 8 s (8 bands, 686 irreducible k-points) on 4 vCPUs (AMD EPYC), summing to 18 s.", "Together these used 22 vCPU-minutes."]}}